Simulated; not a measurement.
{"formula": "Fe3CuSb12", "space_group": "R-3", "property": "Bader charges", "method": {"name": "r²SCAN, with Bader's analysis of the density", "program": "our DFT code", "known_error": "In our tests on over 100 crystals, our DFT code's and VASP's mean charges of an element differed by 0.01 e in the median, and by about 0.3 e at most, in perchlorates, where our DFT code's match a calculation with all the electrons."}, "notes": ["Sites are numbered by element in the order of the structure's list, and are given only where an element's atoms differ by 0.05 e or more.", "A range is over the atoms of one site, which the magnetic order or its distortion makes unlike.", "A Bader charge is not an oxidation state: in a salt it's usually smaller, and in an alloy it also counts how the atoms share the space.", "Our own script averages the atoms' charges, and gives any maximum of the density on a bond between two like atoms of a non-metal or metalloid to those atoms.", "Electrons between the atoms, as in an electride, count as an atom's unless the density has a maximum there.", "The values leave out spin–orbit coupling.", "The remaining notes are on the crystal's structure and ground state.", "r²SCAN puts the magnetic metals Cr, Fe and Co too low in energy beside many of their compounds, so one that has been made can seem unstable, most of all where that element is among its competing phases.", "r²SCAN can give a metal moments that are too large, or that the real one lacks, and can choose the wrong order."], "caution": "The crystal's structure or ground state is in some doubt; see the notes after the results.", "structure": {"cell": {"a": 12.949, "c": 7.948}, "sites": [["Fe", "9d", 0.5, 0, 0.5], ["Cu", "3b", 0, 0, 0.5], ["Sb", "18f", 0.0075, 0.1778, 0.326], ["Sb", "18f", 0.0574, 0.783, 0.1145]], "relaxed_in": "r²SCAN", "starting_structure": "a calculated one, made by putting other elements into a structure from the Materials Project or the Crystallography Open Database and relaxing it with the learned potential PET-OMat"}, "values": {"mean_charges_e": {"Fe": -0.05, "Cu": -0.15, "Sb": 0.03}, "charges_of_unlike_sites_e": {"Fe": {"from": -0.1, "to": 0.06}, "Sb1": {"from": -0.03, "to": 0.05}, "Sb2": {"from": 0.01, "to": 0.07}}, "mean_basin_volumes_Å3": {"Fe": 13.5, "Cu": 15.1, "Sb": 27.3}}, "ground_state": {"method": "r²SCAN", "program": "our DFT code", "energy_above_hull_meV_per_atom": 47, "magnetic_order": "antiferromagnetic"}, "notes_on_the_results": {"notes": ["The remaining notes are on the crystal's structure and ground state.", "In its magnetic order, a distortion strains the crystal by up to 0.5% and shifts atoms by up to 0.05 Å, which is averaged out in the structure that is given.", "The ground state's bands, in r²SCAN, touch or overlap only slightly, and that functional can close a real gap."]}, "run_times": {"this_property": ["Our DFT code, r²SCAN single point with Bader charges (32 atoms, 128 k-points, spin-polarised): 12 min on 16 vCPUs (AMD EPYC)."]}}